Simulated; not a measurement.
{"formula": "BaZn11Al", "space_group": "C2/m", "property": "relaxed structure and formation energy", "method": {"name": "r²SCAN", "program": "dft", "known_error": "On alloys and other crystals with few anions or none in our tests, it missed measured formation enthalpies by 0.05 eV per atom and volumes by 1.5% on average. Its competing phases and elements may have used any of our builds. Put on one zero, their energies agreed within 0.13 meV per atom in nine of ten, but about one magnetic run in fifty ended in another state."}, "notes": ["A learned potential took the relaxation's first steps, and DFT finished it. No distortion of lower symmetry was looked for, except any that an order of spins or orbitals brings, so the crystal may be unstable against one.", "The hull is built from a list of measured and predicted phases of these elements, in the same method. Most of those were relaxed by a learned potential and then loosely by DFT, which in a few left the potential's cell as it was.", "The states at the Fermi level are averaged over about 0.1 eV.", "A label such as Zn1 counts that element's sites, in the structure's order.", "The formation energy is relative to bcc Ba, hcp Zn and fcc Al.", "Our list of phases has no other structure of this formula, so none was compared."], "values": {"formation_energy_eV_per_atom": -0.11, "energy_above_hull_meV_per_atom": 103, "cohesive_energy_eV_per_atom": 1.79, "band_gap_eV": 0.0, "states_at_fermi_level_per_eV_per_atom": 0.21, "unenhanced_sommerfeld_coefficient_mJ_per_K2_per_mol_of_atoms": 0.48, "density_g_per_cm3": 6.74, "volume_Å3_per_atom": 16.73, "magnetic_order": "none", "dimensions_of_bonding": 3, "is_polar": false, "nearest_neighbours_Å": {"Zn–Zn": 2.58, "Zn–Al": 2.6, "Ba–Zn": 3.28}, "neighbours": {"Ba": "18 Zn at 3.28 to 3.49 Å and 2 Al at 3.49 Å", "Zn1": "2 Al at 2.60 Å, 8 Zn (4 at 2.65 and 4 at 2.81 Å) and 2 Ba at 3.49 Å [icosahedron]", "Zn2": "10 Zn at 2.60 to 2.82 Å and 2 Ba at 3.48 Å [icosahedron]", "Zn3": "9 Zn at 2.60 to 3.16 Å, 1 Al at 2.66 Å and 2 Ba at 3.40 and 3.42 Å [distorted icosahedron]", "Zn4": "12 Zn (8 at 2.58 to 2.82 and 4 at 3.17 to 3.18 Å), 1 Al at 2.81 Å and 1 Ba at 3.28 Å", "Al": "10 Zn (2 at 2.60, 4 at 2.66 and 4 at 2.81 Å) and 2 Ba at 3.49 Å [icosahedron]"}, "lowest_mixture_of_other_formulas": [{"formula": "BaZn13", "space_group": "Fm-3c", "share_of_atoms": 0.911, "formation_energy_eV_per_atom": -0.216, "structure_is_from": "the Materials Project"}, {"formula": "BaAl4", "space_group": "I4/mmm", "share_of_atoms": 0.059, "formation_energy_eV_per_atom": -0.28, "structure_is_from": "the Materials Project"}, {"formula": "Al", "share_of_atoms": 0.03}], "energy_above_that_mixture_meV_per_atom": 103}, "structure": {"cell": {"a": 5.198, "b": 12.927, "c": 6.976, "beta": 111.87}, "sites": [["Ba", "2a", 0, 0, 0], ["Zn", "2c", 0, 0, 0.5], ["Zn", "4e", 0.25, 0.25, 0], ["Zn", "8j", 0.1209, 0.378, 0.2384], ["Zn", "8j", 0.1801, 0.1793, 0.3592], ["Al", "2d", 0, 0.5, 0.5]], "relaxed_in": "r²SCAN", "before_relaxation": {"source": "a calculated one from the Alexandria database", "space_group": "C2/m", "cell": {"a": 5.342, "b": 13.048, "c": 7.024, "beta": 111.89}, "sites": [["Ba", "2a", 0, 0, 0], ["Zn", "2c", 0, 0, 0.5], ["Zn", "4e", 0.25, 0.25, 0], ["Zn", "8j", 0.1164, 0.3806, 0.2338], ["Zn", "8j", 0.178, 0.1788, 0.3595], ["Al", "2d", 0, 0.5, 0.5]]}}, "notes_on_the_results": {"notes": ["No lower state came from starting with parallel spins."]}, "run_times": {"relaxation_and_ground_state": ["The learned potential PET-MAD, first guess at the structure, which DFT may not use (13 atoms): 10 s on 4 vCPUs (AMD EPYC).", "r²SCAN single point, 2 runs (13 atoms): 33 s (192 k-points, light settings) and 34 s (48 k-points, spin-polarised) on 4 vCPUs (Intel Xeon).", "r²SCAN single point, 3 runs (13 atoms): from 8 s to 32 s (both of those: 192 k-points, spin-polarised, light settings) on 16 vCPUs, summing to 50 s.", "r²SCAN relaxation, 2 runs (13 atoms): 21 s (192 k-points, 7 steps) and 31 s (384 k-points, 4 steps) on 16 vCPUs (Intel Xeon).", "r²SCAN single point with band energies (13 atoms, 240 k-points, bands at 330 k-points): 12 s on 16 vCPUs (AMD EPYC).", "Together these used 36 vCPU-minutes."]}}